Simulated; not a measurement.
{"formula": "Sc5Au2", "space_group": "Ibam", "property": "relaxed structure and formation energy", "method": {"name": "r²SCAN", "program": "our DFT code", "known_error": "On alloys and other crystals with few anions or none in our tests, it missed measured formation enthalpies by 0.05 eV per atom and volumes by 1.5% on average. Its competing phases and elements may have used any of our builds. Put on one zero, their energies agreed within 0.13 meV per atom in nine of ten, but about one magnetic run in fifty ended in another state."}, "notes": ["A learned potential took the relaxation's first steps, and DFT finished it. No distortion of lower symmetry was looked for, except any that an order of spins or orbitals brings, so the crystal may be unstable against one.", "The values with spin–orbit coupling rest on a further run, with no atom moved and the spins started along c. All the others leave it out. In our tests on six compounds, our DFT code and VASP differed by 0.01 eV per atom on average in the coupling's effect on the formation energy.", "The hull is built from a list of measured and predicted phases of these elements, in the same method. Most of those were relaxed by a learned potential and then loosely by DFT, which in a few left the potential's cell as it was.", "In our tests the cohesive energies of 22 transition metals missed by 0.4 eV per atom on average, and a compound carries its elements' errors in proportion.", "The states at the Fermi level are averaged over about 0.1 eV.", "A label such as Sc1 counts that element's sites, in the structure's order.", "The formation energy is relative to hcp Sc (ferromagnetic in r²SCAN, unlike the real metal; the moments lower that metal by about 40 meV per Sc atom) and fcc Au.", "Our list of phases has no other structure of this formula, so none was compared."], "caution": "Some of these results are doubtful; see the notes after them.", "structure": {"cell": {"a": 6.668, "b": 14.41, "c": 6.327}, "sites": [["Sc", "4a", 0, 0, 0.25], ["Sc", "8g", 0, 0.2289, 0.25], ["Sc", "8j", 0.1447, 0.4122, 0], ["Au", "8j", 0.2515, 0.6181, 0]], "relaxed_in": "r²SCAN", "before_relaxation": {"source": "a calculated one from the Alexandria database", "space_group": "Ibam", "cell": {"a": 6.839, "b": 14.11, "c": 6.336}, "sites": [["Sc", "4a", 0, 0, 0.25], ["Sc", "8g", 0, 0.2286, 0.25], ["Sc", "8j", 0.1507, 0.4125, 0], ["Au", "8j", 0.2401, 0.6216, 0]]}}, "values": {"formation_energy_eV_per_atom": -0.538, "energy_above_hull_meV_per_atom": 75, "cohesive_energy_eV_per_atom": 4.39, "band_gap_eV": 0.0, "states_at_fermi_level_per_eV_per_atom": 0.45, "unenhanced_sommerfeld_coefficient_mJ_per_K2_per_mol_of_atoms": 1.06, "density_g_per_cm3": 6.76, "volume_Å3_per_atom": 21.71, "magnetic_order": "ferromagnetic", "kind_of_order_is_decided_in_this_method": false, "net_moment_μB_per_formula_unit": 1.03, "formation_energy_with_spin_orbit_eV_per_atom": -0.573, "band_gap_with_spin_orbit_eV": 0.0, "states_at_fermi_level_with_spin_orbit_per_eV_per_atom": 0.47, "dimensions_of_bonding": 3, "is_polar": false, "nearest_neighbours_Å": {"Sc–Au": 2.68}, "neighbours": {"Sc1": "4 Au at 2.85 Å and 8 Sc (4 at 3.12, 2 at 3.16 and 2 at 3.30 Å) [distorted cuboctahedron]", "Sc2": "4 Au (2 at 2.79 and 2 at 3.19 Å, the nearest two 110° apart) and 9 Sc at 3.16 to 3.50 Å", "Sc3": "4 Au (1 at 2.68, 1 at 3.05 and 2 at 3.27 Å) and 7 Sc at 3.12 to 3.50 Å", "Au": "10 Sc at 2.68 to 3.27 Å"}, "lowest_mixture_of_other_formulas": [{"formula": "Sc2Au", "space_group": "Pnma", "share_of_atoms": 0.857, "formation_energy_eV_per_atom": -0.715, "structure_is_from": "the Materials Project"}, {"formula": "Sc", "share_of_atoms": 0.143}], "energy_above_that_mixture_meV_per_atom": 75}, "notes_on_the_results": {"notes": ["The magnetic order is undecided, since the lowest states are too close to rank with confidence. DFT often gives a metal weak moments that the real one lacks, so this one's may not be real."]}, "run_times": {"relaxation_and_ground_state": ["The learned potential PET-MAD, first guess at the structure, which DFT may not use (14 atoms): 11 s on 4 vCPUs (AMD EPYC).", "Our DFT code, r²SCAN single point, 2 runs (14 atoms): 16 s (120 k-points, light settings) and 34 s (32 k-points, spin-polarised) on 4 vCPUs (Intel Xeon).", "Our DFT code, r²SCAN single point, 14 runs: from 9 s (14 atoms, 128 k-points, spin-polarised, light settings) to 79 s (28 atoms, 64 k-points, spin-polarised, light settings) on 16 vCPUs, summing to 7.6 min.", "Our DFT code, r²SCAN relaxation, 2 runs (14 atoms, 128 k-points): 18 s (5 steps) and 34 s (spin-polarised, 7 steps) on 16 vCPUs.", "Our DFT code, r²SCAN single point with band energies (14 atoms, 320 k-points, bands at 132 k-points, spin-polarised): 72 s on 16 vCPUs (Intel Xeon).", "Our DFT code, r²SCAN single point with density of states (14 atoms, 64 k-points, 512-point k-mesh for the density of states, spin-polarised): 28 s on 16 vCPUs (AMD EPYC).", "Our DFT code, r²SCAN+SOC single point with density of states (14 atoms, 64 k-points, 512-point k-mesh for the density of states): 63 s on 16 vCPUs (AMD EPYC).", "Together these used 3.0 vCPU-hours."]}}